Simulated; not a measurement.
{"formula": "MgZnSeS", "space_group": "R3m", "property": "point defect", "of": {"defect": "N on S's site"}, "method": {"name": "HSE06 supercell at one k-point, with the atoms held where r²SCAN left them after a search in PBEsol, and corrected for its size", "program": "VASP 6.6.1, with our DFT code for the band gap and the permittivities, and pydefect 0.10.1 for the correction", "known_error": "Only two deep acceptors' levels were checked, which were 0.06 and 0.13 eV deeper than measured; it binds localised holes less deeply than our study in r²SCAN, by up to 2 eV in the widest gaps."}, "notes": ["Charges from +3 to −1 were calculated, in a supercell of 48 atoms whose images lie 10.6 Å apart. There, at one mean-value k-point, away from Γ, VASP relaxed 16 defect structures with PBEsol, and then, with r²SCAN, the best at each charge that the defect held. A relaxation stops, often at its first step in the second functional, once it is predicted to gain under 4 meV more in the first or 8 meV in the second, and that gain is counted. One that runs out of steps may have up to 50 meV left. The size correction (after Kumagai and Oba) uses a static permittivity of 7.6 to 7.9 by axis.", "Only the nearest neighbours are listed, so longer bonds may be left out.", "The remaining notes are on the crystal's structure and ground state.", "The gap in r²SCAN is typically 20 to 30% too narrow, by our tests."], "caution": "Some of these results are doubtful; see the notes after them.", "values": {"host_band_gap_eV": 3.02, "stable_charges": [0, -1], "further_charges_may_be_stable": true, "transition_levels": [{"charges": "0/-1", "above_valence_band_eV": null, "below_conduction_band_eV": null}]}, "structure": {"cell": {"a": 4.011, "c": 19.619}, "sites": [["Mg", "3a", 0, 0, 0], ["Zn", "3a", 0, 0, 0.4923], ["Se", "3a", 0, 0, 0.8683], ["S", "3a", 0, 0, 0.3731]], "relaxed_in": "r²SCAN", "starting_structure": "a calculated one from the Alexandria database"}, "ground_state": {"method": "r²SCAN", "program": "our DFT code", "energy_above_hull_meV_per_atom": 26, "magnetic_order": "none"}, "notes_on_the_results": {"notes": ["VASP then ran HSE06 on two of the defect's structures and on the perfect cell, with the atoms held. Those are the states that were stable in r²SCAN or might become so, and the hybrid hasn't tested any other charge. The valence-band top is the perfect cell's highest level, moved by r²SCAN's step from its k-point to the true top, and the gap of 3.0 eV is HSE06's by our DFT code.", "As the Fermi level rises through the gap, the defect's charge goes from 0 to −1. (0/−1) isn't settled: at a charge of 0, the study in r²SCAN, with self-interaction taken out, traps its hole, and the hybrid binds it less than that study does, and by under 0.6 eV if at all, on a structure from that study. It isn't known whether the defect can turn positive.", "Counting from the valence-band top, the study from r²SCAN's energies, in the same gap, has (0/−1) at 0.54 eV. That study's energy at a charge of 0 isn't plain r²SCAN's, whose self-interaction tends to spread a carrier. The trapped hole's energy is taken from its orbital, as calculated in the same structure without that carrier.", "At a charge of −1, it has 1 Zn at 1.94 Å and 3 Mg at 2.02 Å, where S had 1 Zn at 2.34 Å and 3 Mg at 2.44 Å.", "With self-interaction taken out, the study in r²SCAN traps a hole 0.54 eV from the valence-band top, at a charge of 0. Methods can differ by half an eV or more on such a carrier, even on one structure.", "These further numbers aren't settled. A state at a charge of 0 isn't counted, since a carrier is bound less than in r²SCAN with its self-interaction taken out. If it is counted, then by HSE06's own states, at 0 and −1, (0/−1) lies 0.21 eV above the valence-band top.", "No starting structure put a second hole into the first one's distortion, so a state with two may lie lower than any here, which would deepen its level or add one.", "HSE06 often makes so wide a gap too narrow, by a few tenths of an eV or, in the widest, by over 2 eV, so levels may lie further from one edge or both than is given, and one just inside the true gap may be missed."]}, "run_times": {"this_property": ["Our DFT code, r²SCAN single point (4 atoms, 108 k-points): 4 s on 4 vCPUs (AMD EPYC).", "Our DFT code, HSE06 single point (4 atoms, 108 k-points): 11 s on 16 vCPUs (AMD EPYC).", "Our DFT code, r²SCAN single point with band energies (4 atoms, 196 k-points, bands at 4 k-points): 5 s on 4 vCPUs (AMD EPYC).", "Our DFT code, r²SCAN DFPT Γ-point phonons, permittivity and Born charges with their ground state (4 atoms, 196 k-points, further k-points of its own for the field's response): 27 s on 4 vCPUs (AMD EPYC).", "pydefect, finite-size charge corrections, 24 runs: 1 to 4 s each on 4 vCPUs (AMD EPYC), summing to 72 s.", "Its runs, timed or not, include those on the perfect crystal, and the semilocal search for the defect's structures."]}}